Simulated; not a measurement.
{"formula": "MgRhPtAl", "space_group": "F-43m", "property": "plasma frequency and Fermi velocity", "method": {"name": "r²SCAN", "program": "The DFT code and BoltzTraP2 26.3.1", "known_error": "In our tests on 28 metals, its plasma frequencies missed the measured ones by 13% in the median and were mostly too high, most of all in the magnets Fe and FeSn, at 1.7 and 2.6 times the measured."}, "notes": ["BoltzTraP2 interpolated the bands from 120 irreducible k-points. The sums over the Fermi surface are at 300 K, without spin–orbit coupling. The plasma frequency is Drude's, unscreened. All electrons are taken to have one mean free path λ, which isn't calculated. Correlations that make electrons heavier are left out."], "structure": {"cell": {"a": 6.098}, "sites": [["Mg", "4a", 0, 0, 0], ["Rh", "4c", 0.25, 0.25, 0.25], ["Pt", "4d", 0.75, 0.75, 0.75], ["Al", "4b", 0.5, 0.5, 0.5]], "relaxed_in": "r²SCAN", "starting_structure": "a calculated one from the Alexandria database"}, "values": {"plasma_frequency_eV": 5.56, "rms_fermi_velocity_1e5_m_per_s": 6.05, "resistivity_times_mean_free_path_1e-16_ohm_m2": 13.1}, "ground_state": {"method": "r²SCAN", "program": "dft", "energy_above_hull_meV_per_atom": 66, "magnetic_order": "none"}, "notes_on_the_results": {"notes": ["On their own k-mesh, these sums have 0.46 states per eV and atom at the Fermi level."]}, "run_times": {"this_property": ["r²SCAN single point with band energies, 3 runs (4 atoms, 9×9×9 k-mesh): from 7 s (bands at 56 k-points) to 13 s (bands at 320 k-points) on 4 vCPUs (AMD EPYC), summing to 28 s.", "BoltzTraP2, band interpolation and Boltzmann transport, 2 runs (4 atoms, 3 bands): 6 s (120 irreducible k-points) and 7 s (56 irreducible k-points) on 4 vCPUs (AMD EPYC).", "Together these used 2.7 vCPU-minutes."]}}